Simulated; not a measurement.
{"formula": "Sr4Ti3TaO12", "space_group": "Im-3m", "property": "relaxed structure and formation energy", "method": {"name": "r²SCAN+U (U = 1.4 eV on Ti)", "program": "dft", "known_error": "On oxides and halides with a U in our tests, it missed measured formation enthalpies by 0.03 eV per atom and volumes by 1% on average. Its competing phases and elements may have used any of our builds. Put on one zero, their energies agreed within 0.13 meV per atom in nine of ten, but about one magnetic run in fifty ended in another state."}, "notes": ["A learned potential took the relaxation's first steps, and DFT finished it. No distortion of lower symmetry was looked for, except any that an order of spins or orbitals brings, so the crystal may be unstable against one.", "The values with spin–orbit coupling rest on a further run, with no atom moved and the spins started along c. All the others leave it out.", "The hull is built from a list of measured and predicted phases of these elements, in the same method. Most of those were relaxed by a learned potential and then loosely by DFT, which in a few left the potential's cell as it was.", "The energies of the metals with a U, and of O₂, F₂ and Cl₂, each have a shift that is fitted to measured formation enthalpies.", "The states at the Fermi level are averaged over about 0.1 eV.", "A label such as O1 counts that element's sites, in the structure's order.", "The formation energy is relative to fcc Sr (ferromagnetic in r²SCAN, unlike the real metal; the moments lower that metal by about 8 meV per Sr atom), Ti's fitted energy, bcc Ta and O₂'s fitted energy.", "Our list of phases has no other structure of this formula, so none was compared.", "r²SCAN+U can choose the wrong magnetic order, or give one to a crystal that really has none."], "caution": "Some of these results are doubtful; see the notes after them.", "structure": {"cell": {"a": 7.894}, "sites": [["Sr", "8c", 0.25, 0.25, 0.25], ["Ti", "6b", 0, 0.5, 0.5], ["Ta", "2a", 0, 0, 0], ["O", "12d", 0.25, 0, 0.5], ["O", "12e", 0.2496, 0, 0]], "relaxed_in": "r²SCAN+U (U = 1.4 eV on Ti)", "before_relaxation": {"source": "a guess, made by putting other elements into another crystal's structure, and relaxing or resizing it with learned potentials", "space_group": "Im-3m", "cell": {"a": 7.887}, "sites": [["Sr", "8c", 0.25, 0.25, 0.25], ["Ti", "6b", 0, 0.5, 0.5], ["Ta", "2a", 0, 0, 0], ["O", "12d", 0.25, 0, 0.5], ["O", "12e", 0.2498, 0, 0]]}}, "values": {"formation_energy_eV_per_atom": -3.427, "energy_above_hull_meV_per_atom": 3, "band_gap_eV": 0.0, "states_at_fermi_level_per_eV_per_atom": 0.15, "unenhanced_sommerfeld_coefficient_mJ_per_K2_per_mol_of_atoms": 0.36, "density_g_per_cm3": 5.85, "volume_Å3_per_atom": 12.3, "magnetic_order": "ferromagnetic", "kind_of_order_is_decided_in_this_method": true, "net_moment_μB_per_formula_unit": 0.96, "formation_energy_with_spin_orbit_eV_per_atom": -3.427, "band_gap_with_spin_orbit_eV": 0.0, "states_at_fermi_level_with_spin_orbit_per_eV_per_atom": 0.15, "dimensions_of_bonding": 3, "is_polar": false, "nearest_neighbours_Å": {"Ta–O": 1.97, "Ti–O": 1.97, "Sr–O": 2.79}, "neighbours": {"Sr": "12 O at 2.79 Å [SrO₁₂ cuboctahedron]", "Ti": "6 O (4 at 1.97 and 2 at 1.98 Å) [TiO₆ octahedron]", "Ta": "6 O at 1.97 Å [TaO₆ octahedron]", "O1": "2 Ti at 1.97 Å (180° apart) and 4 Sr at 2.79 Å", "O2": "1 Ta at 1.97 Å, 1 Ti at 1.98 Å (Ta–O–Ti 180°) and 4 Sr at 2.79 Å"}, "shortest_distances_of_other_pairs_Å": {"Sr–Ti": 3.42, "Sr–Ta": 3.42, "Sr–Sr": 3.95, "Ti–Ti": 3.95, "Ti–Ta": 3.95}, "lowest_mixture_of_other_formulas": [{"formula": "Sr3Ti2TaO9", "space_group": "P-3m1", "share_of_atoms": 0.75, "formation_energy_eV_per_atom": -3.42, "structure_is_by_analogy": true}, {"formula": "SrTiO3", "space_group": "I4/mcm", "share_of_atoms": 0.25, "formation_energy_eV_per_atom": -3.459, "structure_is_from": "the Materials Project"}], "energy_above_that_mixture_meV_per_atom": 3}, "notes_on_the_results": {"notes": ["Through its 12 O, Sr shares faces with 6 Sr, 6 Ti and 2 Ta, and corners with 12 Sr. Through its 6 O, Ti shares faces with 8 Sr, and corners with 4 Ti (Ti–O–Ti 180°) and 2 Ta. Through its 6 O, Ta shares faces with 8 Sr, and corners with 6 Ti.", "The relaxed crystal is itself among the listed phases, one built by analogy with a form of Sr₄Ti₃NbO₁₂.", "Occupations of the d shells' natural orbitals, out of 1 for each spin, with U = 1.4 eV on Ti: Ti, majority 0.28, 0.26 × 4 and minority 0.27, 0.26, 0.16, 0.15 × 2.", "The electrons with a U may settle in several states, and this is the lowest that a search found in this cell.", "Its Fermi level lies about 0.6 eV above a gap of about 2.5 eV, with 1 electron between them for every 20 atoms.", "The crystal comes out as a metal with its U, which suits insulators: a U favours moments, and an order of charges or orbitals that would open a gap can be missed."]}, "run_times": {"relaxation_and_ground_state": ["The learned potential PET-MAD, first guess at the structure, which DFT may not use (20 atoms): 14 s on 4 vCPUs (AMD EPYC).", "r²SCAN+U single point, 10 runs (20 atoms): from 7 s (5×5×5 k-mesh, light settings) to 23 s (5×5×5 k-mesh, spin-polarised, light settings) on 4 vCPUs (AMD EPYC), summing to 2.5 min.", "r²SCAN+U single point, 4 runs (spin-polarised): from 11 s (40 atoms, 54 k-points, light settings) to 13 s (20 atoms, 8×8×8 k-mesh) on 16 vCPUs (AMD EPYC), summing to 48 s.", "r²SCAN+U relaxation, 2 runs (20 atoms, 6×6×6 k-mesh, 4 steps): 10 s and 12 s (spin-polarised) on 16 vCPUs (AMD EPYC).", "r²SCAN+U search for the lowest filling of the orbitals (20 atoms, 3×3×3 k-mesh, spin-polarised, light settings): 98 s on 4 vCPUs (AMD EPYC).", "r²SCAN+U single point with band energies, 2 runs (20 atoms, 8×8×8 k-mesh, spin-polarised): 10 s (bands at 4 k-points) and 21 s (bands at 50 k-points) on 16 vCPUs (AMD EPYC).", "r²SCAN+U single point with density of states (20 atoms, 5×5×5 k-mesh, 10×10×10 k-mesh for the density of states, spin-polarised): 18 s on 16 vCPUs (AMD EPYC).", "r²SCAN+U+SOC single point with density of states (20 atoms, 5×5×5 k-mesh, 10×10×10 k-mesh for the density of states): 61 s on 16 vCPUs (AMD EPYC).", "Together these used 66 vCPU-minutes."]}}